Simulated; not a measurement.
{"formula": "Rb2TbScTe4", "space_group": "P2/m", "property": "point defect", "of": {"defect": "Sc vacancy"}, "method": {"name": "r²SCAN+rVV10 supercell at one k-point, searched from several starting structures in PBEsol, corrected for its size, and set against HSE06's band edges", "program": "VASP 6.6.1, with our DFT code for the band edges and the permittivity, and pydefect 0.10.1 for the correction", "known_error": "This sort of defect wasn't checked systematically, but donors' levels deeper than 0.1 eV were 0.4 eV from measured ones on average, and anion vacancies' 0.6 eV, and localised holes were up to 0.8 eV too deep; formation energies were 0.5 eV off for Schottky and Frenkel pairs, nearly all in halides, and a like calculation of neutral oxygen vacancies was 0.8 eV off."}, "notes": ["Charges from +3 to −3 were calculated, in a supercell of 48 atoms whose images lie 9.8 Å apart. There, at one mean-value k-point, away from Γ, VASP relaxed 44 defect structures with PBEsol, and then, with r²SCAN+rVV10, the best at each charge that the defect held. A relaxation stops, often at its first step in the second functional, once it is predicted to gain under 4 meV more in the first or 8 meV in the second, and that gain is counted. One that runs out of steps may have up to 50 meV left. The size correction (after Kumagai and Oba) uses a static permittivity of 7.8 to 15.7 by axis.", "At a charge of −1 or above, the vacancy's holes can bond the anions around it in many ways. So further starting structures brought those anions together, or moved one towards the empty site. The most promising new structures, if any, were also relaxed in r²SCAN+rVV10, and count where it finds them clearly lower. A still lower one isn't ruled out.", "The remaining notes are on the crystal's structure and ground state.", "Tb is calculated as trivalent, with its 4f electrons held in the core, so their moment and levels are left out. Its PAW file is pslibrary's, regenerated with an added f projector that was set by agreement with VASP.", "The gap in r²SCAN+rVV10 is typically 20 to 30% too narrow, by our tests."], "caution": "Some of these results are doubtful; see the notes after them.", "structure": {"cell": {"a": 7.626, "b": 4.399, "c": 8.792, "beta": 106.77}, "sites": [["Rb", "1a", 0, 0, 0], ["Rb", "1e", 0.5, 0.5, 0], ["Tb", "1f", 0, 0.5, 0.5], ["Sc", "1g", 0.5, 0, 0.5], ["Te", "2m", 0.2438, 0, 0.6996], ["Te", "2n", 0.2789, 0.5, 0.3059]], "relaxed_in": "r²SCAN+rVV10", "starting_structure": "a calculated one from the Alexandria database"}, "values": {"host_band_gap_eV": 1.72, "stable_charges": [1, -2, -3], "further_charges_may_be_stable": true, "transition_levels": [{"charges": "+1/-2", "above_valence_band_eV": 0.55, "below_conduction_band_eV": 1.17}, {"charges": "-2/-3", "above_valence_band_eV": 0.96, "below_conduction_band_eV": 0.76, "kind": "hole localised at the defect"}], "formation_energy_with_fermi_level_at_valence_band_top_eV": {"+3": 2.46, "+2": 2.03, "+1": 1.86, "-1": 3.16, "-2": 3.5, "-3": 4.46}, "formation_energy_with_fermi_level_in_mid_gap_eV": 1.78, "growth_for_these_energies": {"favours_the_defect": "most", "chemical_potentials_from_elements_at_0_K_eV": {"Sc": -3.68}, "in_equilibrium_with": ["the phases into which the crystal would decompose, in its place", "solid RbScTe₂ (structure by analogy)", "solid Rb₂Te₃ from the Materials Project", "solid Rb₂Te₅ from the Materials Project"]}, "opposite_growth": {"chemical_potentials_from_elements_at_0_K_eV": {"Sc": -0.08}, "in_equilibrium_with": ["the phases into which the crystal would decompose, in its place", "solid RbScTe₂ (structure by analogy)", "solid Rb₂Te from the Materials Project", "solid Sc₂Te from the Materials Project"], "adds_to_formation_energy_eV": 3.6}, "unpaired_electrons": {"+1": 0, "-2": 1, "-3": 0}, "capture_of_a_carrier": {"charge_before": -2, "captures": "electron", "zero_phonon_line_eV": 0.76, "relaxation_energy_eV": 0.27, "mean_phonon_energy_meV": 15, "huang_rhys_factor": 17.9, "classical_barrier_to_nonradiative_capture_eV": 0.23, "emission_peak_if_radiative_eV": 0.49, "emission_width_at_300_K_eV": 0.28}}, "ground_state": {"method": "r²SCAN+rVV10", "program": "our DFT code", "energy_above_hull_meV_per_atom": 8, "magnetic_order_without_4f_moments": "none"}, "notes_on_the_results": {"notes": ["Aligned by the mean electrostatic potential, HSE06's valence-band top lies 0.19 eV below r²SCAN+rVV10's, and its conduction-band bottom 0.24 eV above r²SCAN+rVV10's, whose gap is 1.28 eV with the supercell's settings. Spin–orbit coupling is left out, and may narrow that gap by up to a few tenths of an eV. The 4f electrons of Tb are held in the core, so any band edge, level or trapping that they would bring is left out. Unless it is said below, a deep level stays put while those edges move, so its depth changes by that edge's shift.", "The level (+1/−2) is where those two charges cross, but the charge 0 may be stable between them, since its hole might trap itself in so polar a crystal, and no distortion that would trap it was calculated. The charge of +1 may not be stable at all, since the state at a charge of 0 may lie lower. At the level (−2/−3) the hole is localised on a pair of Te that were 4.29 Å apart. Its energy is taken from the orbital that it empties, in the distorted cell with that orbital filled, since r²SCAN would spread it out, and moves with the valence-band top from r²SCAN to HSE06.", "At a charge of −3, its 6 nearest Te (at first 2.99 Å away) move about 0.15 Å outwards. At a charge of +1, one Te atom nearby moves 2.5 Å, into the empty site, and then has 4 Te at 2.99 to 3.09 Å. At a charge of −2 the defect has the localised hole. It is shared by two Te, which close from 4.29 to 3.95 Å and hold 34% and 32% of its orbital.", "At a charge of −1 it or the atoms near it can rearrange, but the best such structure that was found misses being stable by 0.21 eV where it comes nearest: its 6 nearest Te (at first 2.99 Å away) move by up to 0.2 Å outwards and 0.5 Å inwards, and two Te have formed a bond of 2.81 Å.", "These energies put the crystal 8 meV per atom above its competing phases of other formulas, which is within the functional's error, so it is taken as level with them, which narrows the chemical potentials' range or fixes them.", "At a charge of −2 the defect can capture an electron from the conduction-band bottom, which frees 0.76 eV. The atoms then move, by 4.2 amu^½ Å in mass-weighted distance, and give 0.27 eV to phonons, so the emission peaks at 0.49 eV. Of that relaxation, 0.06 eV is the correction for the cell's size, mostly for the ions' polarisation beyond it. The motion and its forces are only those within the cell. By the forces that set off that motion, the phonons' mean energy is 15 meV, and so the Huang–Rhys factor is 18. That makes the band 0.15 eV wide at half its height in the cold, and 0.28 eV at 300 K. The two states' parabolas cross 0.23 eV up, which is the classical barrier to capture without light. Any error in HSE06's gap passes into these energies. Stiff modes rule the phonons' mean energy, so the Huang–Rhys factor is a lower bound. In our tests in GaN, this method's emission peaks were 0.15 to 0.9 eV too low.", "These further numbers aren't settled. A state at a charge of 0 isn't counted, since this method can't put a further, loosely held hole on the same footing as the trapped first one. If it is counted, then by r²SCAN+rVV10's own states, at +3, +2, +1, 0, −1 and −3, without the trapped one, the metastable (0/−1) lies 0.12 eV above the valence-band top, and (+1/−3) lies 0.65 eV above the valence-band top. A carrier in a wide orbital is counted from its band edge there, and moves with it from r²SCAN to HSE06. The energy of so spread a hole depends on the cell. At its one k-point, the perfect crystal's highest filled level lies 0.15 eV below the valence-band top.", "With the Fermi level less than 0.23 eV below the conduction-band bottom its energy is below zero, so it would form until it had pushed the Fermi level back.", "The size correction reaches 1.6 eV, so the energy at a charge of −3 is less sure. At a charge of +1 it has in effect become Te on Sc's site beside a vacancy of Te. No barrier to that change was calculated, so a plain vacancy may persist, with other levels. Only the nearest neighbours are listed, so longer bonds may be left out."]}, "run_times": {"this_property": ["Our DFT code, r²SCAN single point, 2 runs (8 atoms): 7 s (36 k-points) and 17 s (140 k-points) on 4 vCPUs (Intel Xeon).", "Our DFT code, r²SCAN single point with band energies (8 atoms, 36 k-points, bands at 96 k-points): 14 s on 16 vCPUs (Intel Xeon).", "Our DFT code, r²SCAN single point with band energies, 2 runs (8 atoms): 12 s (36 k-points, bands at 21 k-points) and 13 s (72 k-points, bands at 4 k-points) on 4 vCPUs (Intel Xeon).", "Our DFT code, HSE06 single point with band energies (8 atoms, 48 k-points, bands at 1 k-point): 1.9 min on 16 vCPUs (Intel Xeon).", "Our DFT code, r²SCAN DFPT Γ-point phonons, permittivity and Born charges with their ground state (8 atoms, 80 k-points, 384-point k-mesh for the field's response in a reduced basis, 672-point k-mesh for the sum of the electric susceptibility): 9.0 min on 16 vCPUs (Intel Xeon).", "pydefect, finite-size charge corrections, 53 runs: 2 to 6 s each on 4 vCPUs (AMD EPYC), summing to 2.1 min.", "Its runs, timed or not, include those on the perfect crystal, and any on an element, but not those behind its hull of competing phases."]}}